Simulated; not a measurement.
{"formula": "Ca2TiPt3Ge4", "space_group": "P-4m2", "property": "electric field gradients and quadrupole couplings", "method": {"name": "r²SCAN", "program": "dft", "known_error": "These runs use's own PAW data, which differ from the ground state's."}, "notes": ["The gradients are for atoms at rest. Vzz is the tensor's principal value of largest size. A coupling is the size of eQVzz/h, for the isotope's tabulated quadrupole moment Q (Stone, IAEA, INDC(NDS)-0833, 2021). A site's number counts its element's sites in the structure's order.", "Spin–orbit coupling is left out, which can move the gradients at and beside Pt. In our tests it moved some heavy elements' by next to nothing, and Bi's in Bi₂Se₃ by over half."], "caution": "Some of these results are doubtful; see the notes after them.", "values": {"sites": {"Ca": {"Vzz_1e21_V_per_m2": 1.05, "asymmetry": 0.5, "isotope": "43Ca", "quadrupole_coupling_size_MHz": 1.04, "highest_NQR_line_MHz": 0.216}, "Ti": {"Vzz_1e21_V_per_m2": 0.78, "asymmetry": 0.0, "isotope": "49Ti", "quadrupole_coupling_size_MHz": 4.67, "highest_NQR_line_MHz": 1.0}, "Pt1": {"Vzz_1e21_V_per_m2": 6.64, "asymmetry": 0.0, "Vzz_axis": "along c"}, "Pt2": {"Vzz_1e21_V_per_m2": -15.7, "asymmetry": 0.09, "Vzz_axis": "along c (towards a neighbouring Ge)"}, "Ge1": {"Vzz_1e21_V_per_m2": -7.0, "asymmetry": 0.0, "isotope": "73Ge", "quadrupole_coupling_size_MHz": 33.2, "highest_NQR_line_MHz": 5.53}, "Ge2": {"Vzz_1e21_V_per_m2": -8.08, "asymmetry": 0.0, "isotope": "73Ge", "quadrupole_coupling_size_MHz": 38.3, "highest_NQR_line_MHz": 6.38}, "Ge3": {"Vzz_1e21_V_per_m2": -9.83, "asymmetry": 0.86, "isotope": "73Ge", "quadrupole_coupling_size_MHz": 46.6, "highest_NQR_line_MHz": 7.27}}}, "structure": {"cell": {"a": 4.163, "c": 10.929}, "sites": [["Ca", "2g", 0, 0.5, 0.251], ["Ti", "1a", 0, 0, 0], ["Pt", "1b", 0.5, 0.5, 0], ["Pt", "2g", 0, 0.5, 0.6278], ["Ge", "1c", 0.5, 0.5, 0.5], ["Ge", "1d", 0, 0, 0.5], ["Ge", "2g", 0, 0.5, 0.8583]], "relaxed_in": "r²SCAN", "starting_structure": "a calculated one from the Alexandria database"}, "ground_state": {"method": "r²SCAN", "program": "dft", "energy_above_hull_meV_per_atom": 81, "magnetic_order": "none"}, "notes_on_the_results": {"notes": ["By Löwdin's projections in the DFT code, Pt1's d orbitals hold 8.97 electrons, and dxy + dx²−y² − (dxz + dyz)/2 − dz² is −0.04, with z along the axis of Vzz; Pt2's d orbitals hold 9.00 electrons, and dxy + dx²−y² − (dxz + dyz)/2 − dz² is −0.03, with z along the axis of Vzz. These counts move charge from anions to cations, so they compare only between sites with like neighbours, and to about 0.03 electron. A positive imbalance makes Vzz more positive, but uneven p orbitals, which aren't counted, often outweigh it.", "The gradient at Pt1 and Pt2 is what is left of large parts that cancel.", "At Ca, Ti, Ge1, Ge2 and Ge3, a coarser mesh of k-points may change the gradient by up to a quarter, or by 0.04 × 10²¹ V/m² where it is small.", "We haven't compared a gradient at Pt1 and Pt2 with measurement, so the known error doesn't cover it.", "Where the asymmetry is near 1, Vzz's sign and axis say little."]}, "run_times": {"this_property": ["r²SCAN single point with electric field gradients (10 atoms, 2,000 k-points): 89 s on 4 vCPUs (Intel Xeon).", "r²SCAN single point with electric field gradients on a coarser k-mesh as a check (10 atoms, 968 k-points): 60 s on 4 vCPUs (Intel Xeon).", "r²SCAN single point (10 atoms, 432 k-points): 45 s on 4 vCPUs (AMD EPYC).", "Together these used 13 vCPU-minutes."]}}